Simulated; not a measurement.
{"formula": "LiH", "space_group": "Fm-3m", "property": "an insulator's onset of absorption, refractive index and limiting solar efficiency", "method": {"name": "an absorption spectrum, starting from the crystal as relaxed in r²SCAN", "program": "dft", "settings": {"gap": "G0W0", "wavelength": 589, "thickness": 500}, "run_in": "r²SCAN", "by_quantity": ["optical gap: r²SCAN with independent particles and G₀W₀'s gap, where absorption reaches 1 per μm", "band gap: G₀W₀ from r²SCAN", "birefringence: r²SCAN with independent particles and G₀W₀'s gap, at 589 nm; in size", "birefringence: r²SCAN with independent particles and G₀W₀'s gap, at long wavelengths; in size", "electronic permittivity: r²SCAN with independent particles and G₀W₀'s gap", "refractive index: r²SCAN with independent particles and G₀W₀'s gap, at 589 nm", "refractive index: r²SCAN with independent particles and G₀W₀'s gap, at long wavelengths"], "in_general": "Direct transitions are summed as independent particles, usually on r²SCAN's bands, and all are moved by one shift, to the chosen method's least direct gap. Excitons, local fields, phonons and spin–orbit coupling are left out. Abbe numbers are typically a quarter too high, and absorption near the edge is often only half the measured. The DFT code gives the shifted dielectric function and the gap's transitions, from few k-points, since it interpolates by k·p theory. Our own scripts work out the absorption, indices, Kane energy and a film's limiting efficiency under NREL's ASTM G173 spectrum.", "caveats": ["A shift to G₀W₀'s gap, with no excitons to draw the absorption back down, tends to make the index and its dispersion too low, most where the gap is wide."]}, "notes": ["A shift to G₀W₀'s gap, with no excitons to draw the absorption back down, tends to make the index and its dispersion too low, most where the gap is wide. Our tests of the index and the Abbe number were with HSE06's gap."], "structure": {"cell": {"a": 4.006}, "sites": [["Li", "4a", 0, 0, 0], ["H", "4b", 0.5, 0.5, 0.5]], "relaxed_in": "r²SCAN", "starting_structure": "a measured one, of the deuterated compound, from the Crystallography Open Database"}, "values": {"photon_energy_at_which_absorption_reaches_1_per_μm_in_eV": 5.46, "height_of_the_onset_of_absorption_above_the_band_gap_in_eV": 0, "Kane_energy_of_the_transition_across_the_least_direct_gap_in_eV": 8.28, "spread_of_the_onset_of_absorption_between_polarisations_in_eV": 0, "absorption_coefficient_at_589_nm_in_per_μm": 0, "limiting_solar_efficiency_of_a_film_500_nm_thick_in_%": 0, "refractive_index_at_589_nm": 1.83, "refractive_index_at_589_nm_if_that_lies_below_the_direct_gap": 1.83, "long-wave_refractive_index_by_independent_particles": 1.79, "electronic_permittivity_by_independent_particles": 3.2, "birefringence_at_589_nm": 0, "birefringence_at_589_nm_if_that_lies_below_the_direct_gap": 0, "long-wave_birefringence_by_independent_particles": 0, "Abbe_number": 27.0, "band_gap_by_G₀W₀_to_which_the_spectrum_is_moved_in_eV": 5.46}, "notes_on_the_results": {"notes": ["Optical spectrum by independent particles, in the DFT code with r²SCAN, without excitons, local fields, phonons or spin–orbit coupling. Every transition is moved up by 1.83 eV, which makes the least direct gap the same as in G₀W₀ from r²SCAN, 5.46 eV. That is also its band gap.", "The transition across r²SCAN's least direct gap, at X, is allowed: its Kane energy 2|p|²/m is 8.28 eV, as a mean over polarisations.", "Averaged over polarisations, absorption reaches 1 per μm (10⁴ cm⁻¹) at 5.46 eV, which is at the band gap of 5.46 eV, and 10 per μm at 5.49 eV. At 589 nm (2.10 eV) there is none.", "Up to 12 eV, the mean ε₂ has a peak of 6.3 at 9.8 eV.", "With the ions held, the mean permittivity is 3.20 in the static limit, for a long-wave index of 1.79. At 589 nm the refractive index is 1.83. The index rises by 0.0308 from 656 to 486 nm, for an Abbe number of 27.0.", "So wide a gap takes little sunlight: a film 500 nm thick would have a limiting efficiency of 0.0%."]}, "run_times": {"this_calculation": ["G₀W₀@r²SCAN quasiparticle energies with their ground state, 7 runs (2 atoms): from 1 s (3×3×3 k-mesh, 39 bands, 100 eV screening cutoff) to 47 s (8×8×8 k-mesh, 39 bands, 100 eV screening cutoff) on 4 vCPUs (Intel Xeon), summing to 98 s.", "G₀W₀@r²SCAN quasiparticle energies with their ground state (2 atoms, 13×13×13 k-mesh, 39 bands, 100 eV screening cutoff): 2.1 min on 16 vCPUs (Intel Xeon).", "r²SCAN single point with band energies (2 atoms, 8×8×8 k-mesh, bands at 126 k-points): 1 s on 4 vCPUs (Intel Xeon).", "r²SCAN single point with independent-particle optics, 2 runs (2 atoms, 10×10×10 k-mesh): 1 s (1 k-point for the optics, 4 empty bands) and 2 s (6 empty bands) on 4 vCPUs (Intel Xeon).", "Together these used 40 vCPU-minutes."]}}